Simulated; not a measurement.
{"fragment": "Hf(N(CH3)2)2Cp", "formula": "HfC9H17N2", "abbreviations": {"Cp": "cyclopentadienyl, C5H5"}, "face": "HfN(100)", "about": "Part of a network of reactions for the thermal atomic layer deposition of HfN on itself. The slab was cut from the crystal at rev-vdW-DF2's lattice (a = 4.529 Å), and is 6.9 Å thick, with its lowest 50% of atoms held and Hf and N outermost. In rev-vdW-DF2 it had the lowest surface energy of 6 endings with the film's own formula, of 6 low-index faces that aren't polar, each in its smallest cell. In rev-vdW-DF2's tests of this slab with Cl, CO and an adatom, a finer k-mesh than the energies' moved an energy of adsorption by up to 0.02 eV (1.1%), a wider cell (where the site was the same) by 0.01 eV (0.6%), and more held layers by 0.07 eV (3.0%), where the percentages are of those energies' mean size. Its low work function can bring the program's warning of density in the vacuum, but 7.5 Å more vacuum moved the energies of NH₃, NH₂ and Br by at most 0.001 eV (0.1% of their binding). Vibrations are taken on a rigid slab, so by the reduced mass the stretch of a bond to one of its N, other than H's, can be a quarter or more too low.", "method": "Plane-wave PAW DFT. rev-vdW-DF2 made the structures and vibrations, from starts that learned potentials proposed, and r²SCAN+rVV10, optB88-vdW and RPBE are single points on those structures. optB88-vdW is close kin to rev-vdW-DF2, so their agreement shows little, and RPBE has no dispersion, so it binds large fragments too weakly. A star marks what is adsorbed. Each fragment is alone in its cell on a clean face, where a film that grows is crowded and rough. Energies are electronic, with no zero-point energy unless they say so. The slab is Hf60N60, with its lowest 60 atoms held, in a cell of 1.54 nm² by 25 Å, with a dipole correction. Its k-mesh is 2×2 shifted for structures and 3×3 shifted for energies, which are extrapolated from a Gaussian smearing of 0.2 eV. Each energy had a search for lower electronic states. rev-vdW-DF2's also tested for a magnet, and the other methods have spin only where it found one. Free molecules and solids were relaxed in rev-vdW-DF2 too, in cells and meshes of their own, and each method has one cutoff for them and the slab. Atoms count as bonded within 1.22 times the sum of their covalent radii plus 0.1 Å, and hollows of different stacking aren't told apart. Wavenumbers are with the slab held still, so by the reduced mass the stretch of a bond to one of its atoms is too low, by up to about half where that atom is much the lighter.", "search": "The learned potential PET-MAD relaxed 112 starts, which were made by docking it at random sites. It then tried 96 changes to the lowest. Another learned potential relaxed 144 more starts. DFT relaxed 4 of the proposed structures.", "known_errors": ["Against 9 binding energies of H, O and small molecules on Ru, Rh and Ir, derived from measurements, the mean absolute error was 0.33 eV (29% of the mean size) in rev-vdW-DF2, 0.49 (43%) in r²SCAN+rVV10, 0.33 (29%) in optB88-vdW and 0.29 (25%) in RPBE. In rev-vdW-DF2, all of them were too strong. RPBE's error is mostly that of NH₃ and two alkanes, which it binds too weakly or not at all. In rev-vdW-DF2, 7 differences between them of over 0.2 eV (0.61 on average) were 25% off, and 100% had the right sign. So rev-vdW-DF2 missed our pass mark (0.2 eV and 25%, with differences under 50% off and 85% right in sign). Trends between faces are barely tested. No measured case had a halogen, a precursor or a large ligand, or was on Mo or a compound.", "In all 26 whole reactions that were checked against tabulated enthalpies (of metal halides, carbonyls and RuO₄), all four methods put the way from the gaseous precursor to the film too far uphill, by a mean 1.6 to 1.9 eV a molecule (47% to 57% of the mean size). Their spread doesn't show this error, and how it's shared among the steps is unknown.", "A random 75 early fragments were searched again, about three times as hard and from another seed. In rev-vdW-DF2 that found a state over 0.1 eV lower (3% of a mean formation energy) in 6 of them, by at most 0.8 eV. The larger ones among them had had about 50 to 65 starts on PET-MAD, where later ones have 112."], "formation_energy_eV": {"reaction": "Hf(solid) + 9 CH4(g) + 2 NH3(g) → Hf(N(CH3)2)2(Cp)* + 12.5 H2(g)", "rev-vdW-DF2": 5.18, "r²SCAN+rVV10": 5.76, "optB88-vdW": 4.72, "RPBE": 9.22, "range": "4.50 eV, 72% of their mean size (1.04 eV without RPBE)", "signs": "agree"}, "in_rev-vdW-DF2": {"bonded": "Hf to 4 Hf and 1 N; N to 1 Hf (×2)", "bonds_to_the_slab_Å": {"Hf1–N(s)": [2.26], "Hf1–Hf(s)": [3.18, 3.19, 3.27, 3.27], "N6–Hf(s)": [2.27], "N15–Hf(s)": [2.28]}, "own_bonds_Å": {"Hf1–N6": 2.31, "C2–N6": 1.47, "N6–C7": 1.47, "Hf1–N15": 2.31, "C11–N15": 1.47, "N15–C16": 1.47, "Hf1–C20": 2.51, "Hf1–C22": 2.49, "C20–C22": 1.43, "Hf1–C24": 2.5, "C22–C24": 1.42, "Hf1–C26": 2.51, "C24–C26": 1.42, "Hf1–C28": 2.52, "C20–C28": 1.42, "C26–C28": 1.42}, "bader_charge_e": -0.42, "bader_charges_e": {"Hf1": 1.65, "C2": 0.3, "N6": -1.2, "C7": 0.32, "C11": 0.3, "N15": -1.2, "C16": 0.31, "C20": -0.18, "C22": -0.16, "C24": -0.16, "C26": -0.17, "C28": -0.17}, "work_function_eV": {"clean": 2.87, "with_it": 2.71}, "d_band_centre_of_the_bonded_atoms_when_clean_eV": 1.44, "largest_move_of_a_slab_atom_Å": 0.16, "wavenumbers_cm-1": "50 54 60 75 82 107 118 125 132 182 201 211 213 235 239 260 263 265 278 283 349 354 357 417 430 487 516 592 594 752 756 761 818 824 849 853 896 902 993 1000 1006 1010 1047 1052 1060 1065 1080 1085 1107 1111 1114 1185 1190 1243 1349 1355 1362 1366 1387 1394 1406 1408 1411 1416 1423 1425 1434 1444 1446 1470 2745 2748 2854 2858 2890 2894 2895 2899 3013 3017 3017 3038 3115 3125 3133 3139 3149", "poses_and_their_eV_above_it_on_the_structures_mesh": [["Hf to 4 Hf and 1 N; N to 1 Hf (×2)", 0.0], ["Hf to 4 Hf and 1 N; N to 1 Hf (×2)", 0.02]], "structure_Å": "Hf1 0.00 0.00 2.26; C2 -2.30 2.30 2.94; H3 -3.36 2.59 2.86; H4 -1.71 3.09 2.46; H5 -2.04 2.28 4.02; N6 -2.09 1.00 2.28; C7 -3.15 0.13 2.80; H8 -3.05 -0.90 2.43; H9 -3.17 0.12 3.91; H10 -4.15 0.52 2.49; C11 0.92 3.12 2.94; H12 0.71 2.97 4.02; H13 1.71 3.88 2.85; H14 0.02 3.52 2.46; N15 1.35 1.87 2.28; C16 2.70 1.61 2.81; H17 3.40 2.44 2.51; H18 2.72 1.59 3.92; H19 3.11 0.67 2.42; C20 -0.69 -1.90 3.74; H21 -1.60 -2.46 3.54; C22 -0.58 -0.74 4.57; H23 -1.39 -0.25 5.11; C24 0.78 -0.36 4.60; H25 1.19 0.48 5.17; C26 1.52 -1.28 3.80; H27 2.60 -1.27 3.64; C28 0.61 -2.22 3.27; H29 0.86 -3.07 2.63; Hf(s) -1.96 1.13 0.02; Hf(s) 1.19 1.92 0.01; Hf(s) -1.17 -2.00 -0.06; Hf(s) 1.96 -1.22 -0.05; N(s) 0.00 0.00 0.00"}, "run_times": ["a search for a fragment's poses with the learned potential PET-MAD (149 atoms): 1,849 s on 16 vCPUs (AMD EPYC).", "relaxations with a learned potential, and not DFT (149 atoms): 37 s on one shared H100.", "rev-vdW-DF2 relaxation of a slab, 5 runs (120 to 149 atoms): 125 to 3,352 s each on 16 vCPUs (AMD EPYC, Intel Xeon).", "a run of the DFT code that needed more memory, 2 runs (120 to 149 atoms): 471 to 1,107 s each on 16 vCPUs (Intel Xeon).", "rev-vdW-DF2 single point on a slab, with a search for lower electronic states, 2 runs (120 to 149 atoms): 779 to 928 s each on 32 vCPUs (AMD EPYC).", "r²SCAN+rVV10 single point on a slab, with a search for lower electronic states, 2 runs (120 to 149 atoms): 899 to 965 s each on 16 vCPUs (Intel Xeon).", "optB88-vdW single point on a slab, with a search for lower electronic states, 2 runs (120 to 149 atoms): 200 to 219 s each on 16 vCPUs (AMD EPYC).", "RPBE single point on a slab, with a search for lower electronic states, 2 runs (120 to 149 atoms): 162 to 206 s each on 16 vCPUs (AMD EPYC).", "rev-vdW-DF2 single point on a slab, with a search for lower electronic states (120 atoms): 70 s on 16 vCPUs (AMD EPYC).", "rev-vdW-DF2 force constants of an adsorbate by finite differences in the DFT code, 5 runs (149 atoms): 1,583 to 4,329 s each on 16 vCPUs (AMD EPYC, Intel Xeon)."]}